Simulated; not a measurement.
{"material": "amorphous Hf₀.₈Mg₀.₂O₁.₈ on 4H-SiC", "family": "amorphous insulators on GaN and silicon carbide", "design": {"channel": "4H-SiC", "host": "Hf", "guest": "Mg", "share": 0.2, "nitrogen": 0}, "what": "one periodic stack of amorphous Hf₀.₈Mg₀.₂O₁.₈ and 4H-SiC(0001), with two interfaces", "formula": "Hf28Mg7C120H24O75Si120", "method": "Quenched from the melt with the learned potential PET-MAD, and partly relaxed in r²SCAN with the channel's inner planes held. The barriers use this stack's line-up, HSE06 edges for the channel, and dielectric-dependent PBE0 edges for the vibrating glass. The channel is two mirrored halves, whose backs are capped with hydrogen and face each other across a gap.", "check_against_measurements": {"summary": "Barriers for holes were compared with 18 photoemission values from three groups, mostly of simple oxides on GaN. A change of insulator within one group's values was 0.63 eV off, against 1.03 eV for predicting no change, but among the metal oxides alone it was hardly better than predicting no change. Barriers for electrons failed the same check (1.6 eV off, no better than no change), and oxynitrides, the interface's own dipole and the other properties are unchecked.", "properties": {"barrier for holes": {"bar": "missed, with an error in a change of 0.63 eV, where 0.5 was allowed and predicting no change gives 1.03", "least_change_taken_as_resolved": "0.65 eV"}}, "failed": {"barrier for electrons": "an error in a change of 1.63 eV, against a bar of 0.50 and 1.60 for predicting no change"}}, "known_limit": "Against 12 measured cases on GaN and SiC, ten of this method's conduction edges were within about 0.8 eV, as often high as low. MgO's was about 3 eV too low, and that of an oxide of Al and Ti 1.5 eV too high. So a change in the barrier for electrons between insulators was no better than predicting none.", "caveats": ["By our own rule, a cell is partly crystallised if its cations' strongest Bragg peak is over half a perfect crystal's. Glassy ones have 0.15 to 0.4 of it, and some lie between.", "The hybrid's gaps of these glasses can miss those of real films by about 2 eV either way. Silica's is 9.9 eV against a measured 8.9 (Afanas'ev and Stesmans, 2000), and MgO's barriers on GaN are 2.3 eV for holes and 0.1 for electrons, against a measured 1.2 and 2.8 (Supardan and colleagues, 2019)."], "against_photoemission": "This very pair wasn't compared. In the check's HfO₂ on 4H-SiC, the insulator's conduction edge over the channel's valence edge is 0.23 eV above one group's measured value, and the barrier for holes is 0.57 eV above one group's measured value. This design may miss by another amount.", "quench_ps": 13.8, "partly_crystallised": false, "strongest_bragg_peak_of_the_cations": 0.471, "barriers_ev": {"electrons": 1.579, "holes": 1.472}, "r2scan_gap_at_one_k_point_ev": 1.724, "largest_force_left_ev_angstrom": 0.045, "structure_from_learned_potential": {"lattice_angstrom": [[9.228, 5.328, 0.0], [-9.228, 5.328, 0.0], [0.0, 0.0, 43.668]], "sites_fractional": [["Si", 0.9943, 0.4981, 0.6269], ["Si", 0.1645, 0.8302, 0.627], ["Si", 0.9908, 0.9893, 0.6259], ["Si", 0.1655, 0.328, 0.629], ["Si", 0.3283, 0.6604, 0.6274], ["Si", 0.3351, 0.1627, 0.6272], ["Si", 0.496, 0.4986, 0.6295], ["Si", 0.6626, 0.831, 0.627], ["Si", 0.4961, 0.9972, 0.6286], ["Si", 0.6633, 0.3306, 0.6272], ["Si", 0.8264, 0.6619, 0.6283], ["Si", 0.8352, 0.1661, 0.6299], ["C", 0.1631, 0.6629, 0.6128], ["C", 0.3318, 0.9967, 0.6129], ["C", 0.1636, 0.1609, 0.6141], ["C", 0.3295, 0.4943, 0.6138], ["C", 0.4954, 0.8299, 0.6138], ["C", 0.4974, 0.3328, 0.6138], ["C", 0.6623, 0.664, 0.6136], ["C", 0.8291, 0.9986, 0.6132], ["C", 0.6664, 0.1637, 0.6144], ["C", 0.8294, 0.4981, 0.6128], ["C", 0.9951, 0.8259, 0.613], ["C", 0.9998, 0.3316, 0.6148], ["Si", 0.1661, 0.6661, 0.5698], ["Si", 0.3333, 0.9995, 0.5698], ["Si", 0.1664, 0.166, 0.5702], ["Si", 0.3326, 0.4987, 0.5702], ["Si", 0.4991, 0.8329, 0.5702], ["Si", 0.4996, 0.3336, 0.5702], ["Si", 0.6658, 0.6659, 0.5701], ["Si", 0.8322, 0.0001, 0.5699], ["Si", 0.6669, 0.1659, 0.5705], ["Si", 0.8328, 0.5001, 0.5698], ["Si", 0.999, 0.8316, 0.5698], ["Si", 1.0, 0.3328, 0.5705], ["C", 0.1667, 0.5, 0.5556], ["C", 0.3333, 0.8333, 0.5556], ["C", 0.1667, 1.0, 0.5556], ["C", 0.3333, 0.3333, 0.5556], ["C", 0.5, 0.6667, 0.5556], ["C", 0.5, 0.1667, 0.5556], ["C", 0.6667, 0.5, 0.5556], ["C", 0.8333, 0.8333, 0.5556], ["C", 0.6667, 1.0, 0.5556], ["C", 0.8333, 0.3333, 0.5556], ["C", 0.0, 0.6667, 0.5556], ["C", 0.0, 0.1667, 0.5556], ["Si", 0.1667, 0.5, 0.5122], ["Si", 0.3333, 0.8333, 0.5122], ["Si", 0.1667, 1.0, 0.5122], ["Si", 0.3333, 0.3333, 0.5122], ["Si", 0.5, 0.6667, 0.5122], ["Si", 0.5, 0.1667, 0.5122], ["Si", 0.6667, 0.5, 0.5122], ["Si", 0.8333, 0.8333, 0.5122], ["Si", 0.6667, 1.0, 0.5122], ["Si", 0.8333, 0.3333, 0.5122], ["Si", 0.0, 0.6667, 0.5122], ["Si", 0.0, 0.1667, 0.5122], ["C", 0.1667, 0.6667, 0.4978], ["C", 0.3333, 0.0, 0.4978], ["C", 0.1667, 0.1667, 0.4978], ["C", 0.3333, 0.5, 0.4978], ["C", 0.5, 0.8333, 0.4978], ["C", 0.5, 0.3333, 0.4978], ["C", 0.6667, 0.6667, 0.4978], ["C", 0.8333, 0.0, 0.4978], ["C", 0.6667, 0.1667, 0.4978], ["C", 0.8333, 0.5, 0.4978], ["C", 0.0, 0.8333, 0.4978], ["C", 0.0, 0.3333, 0.4978], ["Si", 0.1667, 0.6667, 0.4546], ["Si", 0.3333, 0.0, 0.4546], ["Si", 0.1667, 0.1667, 0.4546], ["Si", 0.3333, 0.5, 0.4546], ["Si", 0.5, 0.8333, 0.4546], ["Si", 0.5, 0.3333, 0.4546], ["Si", 0.6667, 0.6667, 0.4546], ["Si", 0.8333, 0.0, 0.4546], ["Si", 0.6667, 0.1667, 0.4546], ["Si", 0.8333, 0.5, 0.4546], ["Si", 0.0, 0.8333, 0.4546], ["Si", 0.0, 0.3333, 0.4546], ["C", 1.0, 0.5, 0.4403], ["C", 0.1667, 0.8333, 0.4403], ["C", 0.0, 0.0, 0.4403], ["C", 0.1667, 0.3333, 0.4403], ["C", 0.3333, 0.6667, 0.4403], ["C", 0.3333, 0.1667, 0.4403], ["C", 0.5, 0.5, 0.4403], ["C", 0.6667, 0.8333, 0.4403], ["C", 0.5, 1.0, 0.4403], ["C", 0.6667, 0.3333, 0.4403], ["C", 0.8333, 0.6667, 0.4403], ["C", 0.8333, 0.1667, 0.4403], ["Si", 1.0, 0.5, 0.3969], ["Si", 0.1667, 0.8333, 0.3969], ["Si", 0.0, 0.0, 0.3969], ["Si", 0.1667, 0.3333, 0.3969], ["Si", 0.3333, 0.6667, 0.3969], ["Si", 0.3333, 0.1667, 0.3969], ["Si", 0.5, 0.5, 0.3969], ["Si", 0.6667, 0.8333, 0.3969], ["Si", 0.5, 1.0, 0.3969], ["Si", 0.6667, 0.3333, 0.3969], ["Si", 0.8333, 0.6667, 0.3969], ["Si", 0.8333, 0.1667, 0.3969], ["C", 0.1667, 0.6667, 0.3825], ["C", 0.3333, 0.0, 0.3825], ["C", 0.1667, 0.1667, 0.3825], ["C", 0.3333, 0.5, 0.3825], ["C", 0.5, 0.8333, 0.3825], ["C", 0.5, 0.3333, 0.3825], ["C", 0.6667, 0.6667, 0.3825], ["C", 0.8333, 0.0, 0.3825], ["C", 0.6667, 0.1667, 0.3825], ["C", 0.8333, 0.5, 0.3825], ["C", 0.0, 0.8333, 0.3825], ["C", 0.0, 0.3333, 0.3825], ["H", 0.1667, 0.6667, 0.358], ["H", 0.3333, 0.0, 0.358], ["H", 0.1667, 0.1667, 0.358], ["H", 0.3333, 0.5, 0.358], ["H", 0.5, 0.8333, 0.358], ["H", 0.5, 0.3333, 0.358], ["H", 0.6667, 0.6667, 0.358], ["H", 0.8333, 0.0, 0.358], ["H", 0.6667, 0.1667, 0.358], ["H", 0.8333, 0.5, 0.358], ["H", 0.0, 0.8333, 0.358], ["H", 0.0, 0.3333, 0.358], ["Si", 0.999, 0.5005, 0.9982], ["Si", 0.1672, 0.8358, 0.9978], ["Si", 0.9995, 0.9997, 0.9997], ["Si", 0.169, 0.3371, 0.0002], ["Si", 0.3353, 0.6725, 0.9993], ["Si", 0.3346, 0.1686, 0.0077], ["Si", 0.5023, 0.5086, 0.9992], ["Si", 0.6729, 0.8382, 0.0013], ["Si", 0.5051, 0.0026, 0.0005], ["Si", 0.6711, 0.3323, 0.9986], ["Si", 0.8361, 0.6684, 0.9988], ["Si", 0.8381, 0.1703, 0.0001], ["C", 0.1669, 0.6697, 0.0127], ["C", 0.3351, 0.0006, 0.0139], ["C", 0.167, 0.1673, 0.0146], ["C", 0.3346, 0.5042, 0.014], ["C", 0.5024, 0.836, 0.0148], ["C", 0.503, 0.3372, 0.0124], ["C", 0.6707, 0.669, 0.0146], ["C", 0.8381, 0.0046, 0.0149], ["C", 0.6696, 0.1681, 0.0145], ["C", 0.8329, 0.5006, 0.0139], ["C", 0.0024, 0.8351, 0.0135], ["C", 0.0025, 0.3367, 0.0143], ["Si", 0.1661, 0.6668, 0.0568], ["Si", 0.3331, 0.999, 0.0582], ["Si", 0.166, 0.1666, 0.0585], ["Si", 0.3336, 0.5016, 0.0574], ["Si", 0.5004, 0.8336, 0.0578], ["Si", 0.5015, 0.335, 0.0578], ["Si", 0.6675, 0.6671, 0.0575], ["Si", 0.8341, 0.0007, 0.0579], ["Si", 0.6679, 0.1671, 0.0577], ["Si", 0.8335, 0.5001, 0.0571], ["Si", 0.9999, 0.8329, 0.0572], ["Si", 0.0003, 0.3344, 0.0575], ["C", 0.1667, 0.5, 0.072], ["C", 0.3333, 0.8333, 0.072], ["C", 0.1667, 1.0, 0.072], ["C", 0.3333, 0.3333, 0.072], ["C", 0.5, 0.6667, 0.072], ["C", 0.5, 0.1667, 0.072], ["C", 0.6667, 0.5, 0.072], ["C", 0.8333, 0.8333, 0.072], ["C", 0.6667, 1.0, 0.072], ["C", 0.8333, 0.3333, 0.072], ["C", 0.0, 0.6667, 0.072], ["C", 0.0, 0.1667, 0.072], ["Si", 0.1667, 0.5, 0.1153], ["Si", 0.3333, 0.8333, 0.1153], ["Si", 0.1667, 1.0, 0.1153], ["Si", 0.3333, 0.3333, 0.1153], ["Si", 0.5, 0.6667, 0.1153], ["Si", 0.5, 0.1667, 0.1153], ["Si", 0.6667, 0.5, 0.1153], ["Si", 0.8333, 0.8333, 0.1153], ["Si", 0.6667, 1.0, 0.1153], ["Si", 0.8333, 0.3333, 0.1153], ["Si", 0.0, 0.6667, 0.1153], ["Si", 0.0, 0.1667, 0.1153], ["C", 0.1667, 0.6667, 0.1298], ["C", 0.3333, 0.0, 0.1298], ["C", 0.1667, 0.1667, 0.1298], ["C", 0.3333, 0.5, 0.1298], ["C", 0.5, 0.8333, 0.1298], ["C", 0.5, 0.3333, 0.1298], ["C", 0.6667, 0.6667, 0.1298], ["C", 0.8333, 0.0, 0.1298], ["C", 0.6667, 0.1667, 0.1298], ["C", 0.8333, 0.5, 0.1298], ["C", 0.0, 0.8333, 0.1298], ["C", 0.0, 0.3333, 0.1298], ["Si", 0.1667, 0.6667, 0.173], ["Si", 0.3333, 0.0, 0.173], ["Si", 0.1667, 0.1667, 0.173], ["Si", 0.3333, 0.5, 0.173], ["Si", 0.5, 0.8333, 0.173], ["Si", 0.5, 0.3333, 0.173], ["Si", 0.6667, 0.6667, 0.173], ["Si", 0.8333, 0.0, 0.173], ["Si", 0.6667, 0.1667, 0.173], ["Si", 0.8333, 0.5, 0.173], ["Si", 0.0, 0.8333, 0.173], ["Si", 0.0, 0.3333, 0.173], ["C", 1.0, 0.5, 0.1873], ["C", 0.1667, 0.8333, 0.1873], ["C", 0.0, 0.0, 0.1873], ["C", 0.1667, 0.3333, 0.1873], ["C", 0.3333, 0.6667, 0.1873], ["C", 0.3333, 0.1667, 0.1873], ["C", 0.5, 0.5, 0.1873], ["C", 0.6667, 0.8333, 0.1873], ["C", 0.5, 1.0, 0.1873], ["C", 0.6667, 0.3333, 0.1873], ["C", 0.8333, 0.6667, 0.1873], ["C", 0.8333, 0.1667, 0.1873], ["Si", 1.0, 0.5, 0.2306], ["Si", 0.1667, 0.8333, 0.2306], ["Si", 0.0, 0.0, 0.2306], ["Si", 0.1667, 0.3333, 0.2306], ["Si", 0.3333, 0.6667, 0.2306], ["Si", 0.3333, 0.1667, 0.2306], ["Si", 0.5, 0.5, 0.2306], ["Si", 0.6667, 0.8333, 0.2306], ["Si", 0.5, 1.0, 0.2306], ["Si", 0.6667, 0.3333, 0.2306], ["Si", 0.8333, 0.6667, 0.2306], ["Si", 0.8333, 0.1667, 0.2306], ["C", 0.1667, 0.6667, 0.2451], ["C", 0.3333, 0.0, 0.2451], ["C", 0.1667, 0.1667, 0.2451], ["C", 0.3333, 0.5, 0.2451], ["C", 0.5, 0.8333, 0.2451], ["C", 0.5, 0.3333, 0.2451], ["C", 0.6667, 0.6667, 0.2451], ["C", 0.8333, 0.0, 0.2451], ["C", 0.6667, 0.1667, 0.2451], ["C", 0.8333, 0.5, 0.2451], ["C", 0.0, 0.8333, 0.2451], ["C", 0.0, 0.3333, 0.2451], ["H", 0.1667, 0.6667, 0.2696], ["H", 0.3333, 0.0, 0.2696], ["H", 0.1667, 0.1667, 0.2696], ["H", 0.3333, 0.5, 0.2696], ["H", 0.5, 0.8333, 0.2696], ["H", 0.5, 0.3333, 0.2696], ["H", 0.6667, 0.6667, 0.2696], ["H", 0.8333, 0.0, 0.2696], ["H", 0.6667, 0.1667, 0.2696], ["H", 0.8333, 0.5, 0.2696], ["H", 0.0, 0.8333, 0.2696], ["H", 0.0, 0.3333, 0.2696], ["O", 0.6116, 0.9802, 0.7274], ["Hf", 0.5625, 0.2909, 0.8796], ["O", 0.3319, 0.5695, 0.8461], ["O", 0.6771, 0.3239, 0.9614], ["O", 0.9018, 0.7279, 0.7779], ["O", 0.6648, 0.8359, 0.665], ["Hf", 0.2092, 0.1363, 0.7541], ["O", 0.3522, 0.8139, 0.8308], ["O", 0.5423, 0.8873, 0.9149], ["O", 0.8115, 0.8143, 0.9029], ["Hf", 0.8079, 0.9896, 0.8675], ["O", 0.1693, 0.8254, 0.6643], ["O", 0.4924, 0.5133, 0.6671], ["Hf", 0.4574, 0.774, 0.8674], ["O", 0.1484, 0.4815, 0.7131], ["O", 0.0001, 0.0019, 0.9623], ["O", 0.5307, 0.4524, 0.8548], ["O", 0.2532, 0.6943, 0.7742], ["O", 0.9964, 0.5642, 0.7913], ["Hf", 0.6885, 0.1662, 0.7545], ["Mg", 0.3892, 0.0364, 0.6992], ["O", 0.0489, 0.5462, 0.85], ["Mg", 0.1108, 0.728, 0.8728], ["Hf", 0.8044, 0.4786, 0.6941], ["Hf", 0.6538, 0.6854, 0.696], ["O", 0.8069, 0.6516, 0.6664], ["O", 0.9553, 0.6642, 0.9053], ["Hf", 0.7111, 0.6394, 0.8729], ["O", 0.4855, 0.9848, 0.779], ["O", 0.1786, 0.8543, 0.9601], ["O", 0.52, 0.1858, 0.7305], ["O", 0.4746, 0.6095, 0.8976], ["O", 0.9796, 0.9732, 0.6632], ["Mg", 0.4195, 0.3322, 0.8201], ["O", 0.9079, 0.2179, 0.7525], ["O", 0.3824, 0.2143, 0.7837], ["O", 0.6682, 0.5181, 0.7198], ["O", 0.505, 0.531, 0.9626], ["Hf", 0.8304, 0.4927, 0.9323], ["O", 0.0695, 0.0657, 0.9073], ["O", 0.1869, 0.9208, 0.9021], ["O", 0.2843, 0.8157, 0.7224], ["O", 0.3612, 0.2578, 0.8948], ["O", 0.0656, 0.0858, 0.7882], ["Hf", 0.7096, 0.7356, 0.7721], ["Hf", 0.7968, 0.5047, 0.8078], ["O", 0.4752, 0.6591, 0.7196], ["Hf", 0.0269, 0.199, 0.9307], ["O", 0.1323, 0.353, 0.9003], ["Hf", 0.3161, 0.4148, 0.877], ["Hf", 0.1485, 0.1114, 0.6854], ["O", 0.7764, 0.3121, 0.9042], ["O", 0.3366, 0.1539, 0.665], ["O", 0.6799, 0.8426, 0.9644], ["O", 0.6675, 0.3396, 0.6641], ["Hf", 0.2006, 0.082, 0.8694], ["O", 0.4166, 0.1463, 0.8442], ["Hf", 0.6735, 0.1162, 0.929], ["Hf", 0.9534, 0.189, 0.7991], ["O", 0.9837, 0.4953, 0.9613], ["Hf", 0.0884, 0.7219, 0.759], ["O", 0.4974, 0.9991, 0.6661], ["Hf", 0.1856, 0.5769, 0.8158], ["Hf", 0.3428, 0.8993, 0.9256], ["O", 0.6495, 0.7717, 0.8551], ["Hf", 0.9795, 0.2865, 0.7094], ["Mg", 0.3266, 0.475, 0.6979], ["O", 0.1194, 0.3842, 0.7998], ["O", 0.6142, 0.5214, 0.7883], ["O", 0.5389, 0.7578, 0.7821], ["O", 0.8282, 0.0937, 0.9072], ["O", 0.703, 0.3492, 0.7745], ["O", 0.7437, 0.1315, 0.7964], ["O", 0.2359, 0.2592, 0.8441], ["O", 0.2861, 0.7465, 0.8943], ["O", 0.6622, 0.4789, 0.9057], ["Hf", 0.3523, 0.9874, 0.8115], ["O", 0.1789, 0.9241, 0.7805], ["O", 0.4935, 0.102, 0.9077], ["Mg", 0.6171, 0.933, 0.8087], ["O", 0.8059, 0.9016, 0.8022], ["O", 0.8065, 0.316, 0.7158], ["O", 0.1672, 0.3105, 0.6676], ["O", 0.6165, 0.9782, 0.8538], ["Mg", 0.6631, 0.0021, 0.685], ["Hf", 0.9921, 0.858, 0.9268], ["O", 0.8414, 0.1704, 0.9623], ["O", 0.7675, 0.8091, 0.7303], ["O", 0.3126, 0.6449, 0.6647], ["O", 0.7312, 0.3737, 0.8449], ["O", 0.846, 0.1643, 0.6682], ["O", 0.0705, 0.1633, 0.7215], ["O", 0.3463, 0.3302, 0.7322], ["O", 0.9074, 0.1857, 0.8455], ["O", 0.5041, 0.0088, 0.9631], ["O", 0.984, 0.5039, 0.6651], ["Hf", 0.1668, 0.6668, 0.6907], ["O", 0.1629, 0.3196, 0.9638], ["Mg", 0.8966, 0.3502, 0.8633], ["Hf", 0.5364, 0.3589, 0.7506], ["Hf", 0.4437, 0.8015, 0.7475], ["O", 0.9864, 0.9854, 0.8515], ["O", 0.8506, 0.6733, 0.9609], ["O", 0.3495, 0.6933, 0.9615], ["O", 0.2048, 0.0174, 0.7185], ["Hf", 0.517, 0.6994, 0.9388], ["Hf", 0.9931, 0.8876, 0.8121], ["O", 0.8519, 0.6829, 0.8376], ["O", 0.1624, 0.903, 0.8399], ["O", 0.9915, 0.6325, 0.7189]]}, "structure_after_r2scan": {"lattice_angstrom": [[9.228, 5.328, 0.0], [-9.228, 5.328, 0.0], [0.0, 0.0, 43.668]], "sites_fractional": [["Si", 0.9948, 0.4985, 0.6268], ["Si", 0.1654, 0.8307, 0.6269], ["Si", 0.9927, 0.9906, 0.626], ["Si", 0.166, 0.3285, 0.6287], ["Si", 0.3287, 0.6606, 0.6274], ["Si", 0.3357, 0.1629, 0.6271], ["Si", 0.4968, 0.4992, 0.6292], ["Si", 0.664, 0.8312, 0.6272], ["Si", 0.4969, 0.9973, 0.6285], ["Si", 0.6639, 0.3304, 0.6271], ["Si", 0.8273, 0.6621, 0.6283], ["Si", 0.8358, 0.1663, 0.6297], ["C", 0.1637, 0.6632, 0.6127], ["C", 0.3326, 0.9971, 0.6127], ["C", 0.1646, 0.1617, 0.6139], ["C", 0.3303, 0.495, 0.6136], ["C", 0.4964, 0.8298, 0.6138], ["C", 0.4981, 0.3329, 0.6137], ["C", 0.6635, 0.6646, 0.6136], ["C", 0.8303, 0.9987, 0.6132], ["C", 0.6669, 0.1638, 0.6142], ["C", 0.8299, 0.4981, 0.6127], ["C", 0.996, 0.8267, 0.6131], ["C", 0.0003, 0.3322, 0.6147], ["Si", 0.1661, 0.666, 0.5698], ["Si", 0.3335, 0.9995, 0.5699], ["Si", 0.1666, 0.166, 0.5702], ["Si", 0.3327, 0.4987, 0.5703], ["Si", 0.4992, 0.8327, 0.5703], ["Si", 0.4996, 0.3336, 0.5703], ["Si", 0.6659, 0.666, 0.5702], ["Si", 0.8323, 0.0, 0.57], ["Si", 0.667, 0.1659, 0.5706], ["Si", 0.8328, 0.5001, 0.5698], ["Si", 0.9989, 0.8315, 0.5699], ["Si", 0.0, 0.333, 0.5705], ["C", 0.1667, 0.5, 0.5556], ["C", 0.3333, 0.8333, 0.5556], ["C", 0.1667, 1.0, 0.5556], ["C", 0.3333, 0.3333, 0.5556], ["C", 0.5, 0.6667, 0.5556], ["C", 0.5, 0.1667, 0.5556], ["C", 0.6667, 0.5, 0.5556], ["C", 0.8333, 0.8333, 0.5556], ["C", 0.6667, 1.0, 0.5556], ["C", 0.8333, 0.3333, 0.5556], ["C", 0.0, 0.6667, 0.5556], ["C", 0.0, 0.1667, 0.5556], ["Si", 0.1667, 0.5, 0.5122], ["Si", 0.3333, 0.8333, 0.5122], ["Si", 0.1667, 1.0, 0.5122], ["Si", 0.3333, 0.3333, 0.5122], ["Si", 0.5, 0.6667, 0.5122], ["Si", 0.5, 0.1667, 0.5122], ["Si", 0.6667, 0.5, 0.5122], ["Si", 0.8333, 0.8333, 0.5122], ["Si", 0.6667, 1.0, 0.5122], ["Si", 0.8333, 0.3333, 0.5122], ["Si", 0.0, 0.6667, 0.5122], ["Si", 0.0, 0.1667, 0.5122], ["C", 0.1667, 0.6667, 0.4978], ["C", 0.3333, 0.0, 0.4978], ["C", 0.1667, 0.1667, 0.4978], ["C", 0.3333, 0.5, 0.4978], ["C", 0.5, 0.8333, 0.4978], ["C", 0.5, 0.3333, 0.4978], ["C", 0.6667, 0.6667, 0.4978], ["C", 0.8333, 0.0, 0.4978], ["C", 0.6667, 0.1667, 0.4978], ["C", 0.8333, 0.5, 0.4978], ["C", 0.0, 0.8333, 0.4978], ["C", 0.0, 0.3333, 0.4978], ["Si", 0.1667, 0.6667, 0.4546], ["Si", 0.3333, 0.0, 0.4546], ["Si", 0.1667, 0.1667, 0.4546], ["Si", 0.3333, 0.5, 0.4546], ["Si", 0.5, 0.8333, 0.4546], ["Si", 0.5, 0.3333, 0.4546], ["Si", 0.6667, 0.6667, 0.4546], ["Si", 0.8333, 0.0, 0.4546], ["Si", 0.6667, 0.1667, 0.4546], ["Si", 0.8333, 0.5, 0.4546], ["Si", 0.0, 0.8333, 0.4546], ["Si", 0.0, 0.3333, 0.4546], ["C", 1.0, 0.5, 0.4403], ["C", 0.1667, 0.8333, 0.4403], ["C", 0.0, 0.0, 0.4403], ["C", 0.1667, 0.3333, 0.4403], ["C", 0.3333, 0.6667, 0.4403], ["C", 0.3333, 0.1667, 0.4403], ["C", 0.5, 0.5, 0.4403], ["C", 0.6667, 0.8333, 0.4403], ["C", 0.5, 1.0, 0.4403], ["C", 0.6667, 0.3333, 0.4403], ["C", 0.8333, 0.6667, 0.4403], ["C", 0.8333, 0.1667, 0.4403], ["Si", 1.0, 0.5, 0.3969], ["Si", 0.1667, 0.8333, 0.3969], ["Si", 0.0, 0.0, 0.3969], ["Si", 0.1667, 0.3333, 0.3969], ["Si", 0.3333, 0.6667, 0.3969], ["Si", 0.3333, 0.1667, 0.3969], ["Si", 0.5, 0.5, 0.3969], ["Si", 0.6667, 0.8333, 0.3969], ["Si", 0.5, 1.0, 0.3969], ["Si", 0.6667, 0.3333, 0.3969], ["Si", 0.8333, 0.6667, 0.3969], ["Si", 0.8333, 0.1667, 0.3969], ["C", 0.1667, 0.6667, 0.3825], ["C", 0.3333, 0.0, 0.3825], ["C", 0.1667, 0.1667, 0.3825], ["C", 0.3333, 0.5, 0.3825], ["C", 0.5, 0.8333, 0.3825], ["C", 0.5, 0.3333, 0.3825], ["C", 0.6667, 0.6667, 0.3825], ["C", 0.8333, 0.0, 0.3825], ["C", 0.6667, 0.1667, 0.3825], ["C", 0.8333, 0.5, 0.3825], ["C", 0.0, 0.8333, 0.3825], ["C", 0.0, 0.3333, 0.3825], ["H", 0.1667, 0.6667, 0.358], ["H", 0.3333, 0.0, 0.358], ["H", 0.1667, 0.1667, 0.358], ["H", 0.3333, 0.5, 0.358], ["H", 0.5, 0.8333, 0.358], ["H", 0.5, 0.3333, 0.358], ["H", 0.6667, 0.6667, 0.358], ["H", 0.8333, 0.0, 0.358], ["H", 0.6667, 0.1667, 0.358], ["H", 0.8333, 0.5, 0.358], ["H", 0.0, 0.8333, 0.358], ["H", 0.0, 0.3333, 0.358], ["Si", 0.9993, 0.501, 0.9979], ["Si", 0.1671, 0.8361, 0.9979], ["Si", 0.9995, 0.0001, 0.9996], ["Si", 0.1688, 0.337, 1.0], ["Si", 0.3355, 0.6723, 0.9991], ["Si", 0.3347, 0.1693, 0.0074], ["Si", 0.5022, 0.5089, 0.999], ["Si", 0.6726, 0.8386, 0.0011], ["Si", 0.5046, 0.003, 0.0004], ["Si", 0.6706, 0.3328, 0.9986], ["Si", 0.8358, 0.669, 0.9987], ["Si", 0.8378, 0.1705, 0.0001], ["C", 0.1673, 0.6698, 0.0126], ["C", 0.3349, 0.0013, 0.0139], ["C", 0.1671, 0.1677, 0.0146], ["C", 0.3344, 0.5041, 0.0139], ["C", 0.5023, 0.8363, 0.0147], ["C", 0.5031, 0.3378, 0.0125], ["C", 0.6707, 0.6696, 0.0145], ["C", 0.8377, 0.0048, 0.0149], ["C", 0.6694, 0.1684, 0.0144], ["C", 0.8334, 0.5014, 0.0137], ["C", 0.0022, 0.8353, 0.0135], ["C", 0.0026, 0.3372, 0.0142], ["Si", 0.1661, 0.6667, 0.0566], ["Si", 0.333, 0.9991, 0.0582], ["Si", 0.1659, 0.1664, 0.0584], ["Si", 0.3334, 0.5015, 0.0572], ["Si", 0.5005, 0.8336, 0.0576], ["Si", 0.5012, 0.3349, 0.0578], ["Si", 0.6675, 0.6672, 0.0573], ["Si", 0.8339, 0.0006, 0.0577], ["Si", 0.6679, 0.167, 0.0575], ["Si", 0.8335, 0.5001, 0.0569], ["Si", 0.9998, 0.8328, 0.0571], ["Si", 0.0003, 0.3346, 0.0572], ["C", 0.1667, 0.5, 0.072], ["C", 0.3333, 0.8333, 0.072], ["C", 0.1667, 1.0, 0.072], ["C", 0.3333, 0.3333, 0.072], ["C", 0.5, 0.6667, 0.072], ["C", 0.5, 0.1667, 0.072], ["C", 0.6667, 0.5, 0.072], ["C", 0.8333, 0.8333, 0.072], ["C", 0.6667, 1.0, 0.072], ["C", 0.8333, 0.3333, 0.072], ["C", 0.0, 0.6667, 0.072], ["C", 0.0, 0.1667, 0.072], ["Si", 0.1667, 0.5, 0.1153], ["Si", 0.3333, 0.8333, 0.1153], ["Si", 0.1667, 1.0, 0.1153], ["Si", 0.3333, 0.3333, 0.1153], ["Si", 0.5, 0.6667, 0.1153], ["Si", 0.5, 0.1667, 0.1153], ["Si", 0.6667, 0.5, 0.1153], ["Si", 0.8333, 0.8333, 0.1153], ["Si", 0.6667, 1.0, 0.1153], ["Si", 0.8333, 0.3333, 0.1153], ["Si", 0.0, 0.6667, 0.1153], ["Si", 0.0, 0.1667, 0.1153], ["C", 0.1667, 0.6667, 0.1298], ["C", 0.3333, 0.0, 0.1298], ["C", 0.1667, 0.1667, 0.1298], ["C", 0.3333, 0.5, 0.1298], ["C", 0.5, 0.8333, 0.1298], ["C", 0.5, 0.3333, 0.1298], ["C", 0.6667, 0.6667, 0.1298], ["C", 0.8333, 0.0, 0.1298], ["C", 0.6667, 0.1667, 0.1298], ["C", 0.8333, 0.5, 0.1298], ["C", 0.0, 0.8333, 0.1298], ["C", 0.0, 0.3333, 0.1298], ["Si", 0.1667, 0.6667, 0.173], ["Si", 0.3333, 0.0, 0.173], ["Si", 0.1667, 0.1667, 0.173], ["Si", 0.3333, 0.5, 0.173], ["Si", 0.5, 0.8333, 0.173], ["Si", 0.5, 0.3333, 0.173], ["Si", 0.6667, 0.6667, 0.173], ["Si", 0.8333, 0.0, 0.173], ["Si", 0.6667, 0.1667, 0.173], ["Si", 0.8333, 0.5, 0.173], ["Si", 0.0, 0.8333, 0.173], ["Si", 0.0, 0.3333, 0.173], ["C", 1.0, 0.5, 0.1873], ["C", 0.1667, 0.8333, 0.1873], ["C", 0.0, 0.0, 0.1873], ["C", 0.1667, 0.3333, 0.1873], ["C", 0.3333, 0.6667, 0.1873], ["C", 0.3333, 0.1667, 0.1873], ["C", 0.5, 0.5, 0.1873], ["C", 0.6667, 0.8333, 0.1873], ["C", 0.5, 1.0, 0.1873], ["C", 0.6667, 0.3333, 0.1873], ["C", 0.8333, 0.6667, 0.1873], ["C", 0.8333, 0.1667, 0.1873], ["Si", 1.0, 0.5, 0.2306], ["Si", 0.1667, 0.8333, 0.2306], ["Si", 0.0, 0.0, 0.2306], ["Si", 0.1667, 0.3333, 0.2306], ["Si", 0.3333, 0.6667, 0.2306], ["Si", 0.3333, 0.1667, 0.2306], ["Si", 0.5, 0.5, 0.2306], ["Si", 0.6667, 0.8333, 0.2306], ["Si", 0.5, 1.0, 0.2306], ["Si", 0.6667, 0.3333, 0.2306], ["Si", 0.8333, 0.6667, 0.2306], ["Si", 0.8333, 0.1667, 0.2306], ["C", 0.1667, 0.6667, 0.2451], ["C", 0.3333, 0.0, 0.2451], ["C", 0.1667, 0.1667, 0.2451], ["C", 0.3333, 0.5, 0.2451], ["C", 0.5, 0.8333, 0.2451], ["C", 0.5, 0.3333, 0.2451], ["C", 0.6667, 0.6667, 0.2451], ["C", 0.8333, 0.0, 0.2451], ["C", 0.6667, 0.1667, 0.2451], ["C", 0.8333, 0.5, 0.2451], ["C", 0.0, 0.8333, 0.2451], ["C", 0.0, 0.3333, 0.2451], ["H", 0.1667, 0.6667, 0.2696], ["H", 0.3333, 0.0, 0.2696], ["H", 0.1667, 0.1667, 0.2696], ["H", 0.3333, 0.5, 0.2696], ["H", 0.5, 0.8333, 0.2696], ["H", 0.5, 0.3333, 0.2696], ["H", 0.6667, 0.6667, 0.2696], ["H", 0.8333, 0.0, 0.2696], ["H", 0.6667, 0.1667, 0.2696], ["H", 0.8333, 0.5, 0.2696], ["H", 0.0, 0.8333, 0.2696], ["H", 0.0, 0.3333, 0.2696], ["O", 0.6152, 0.9789, 0.7278], ["Hf", 0.5588, 0.2882, 0.8792], ["O", 0.3328, 0.5698, 0.8461], ["O", 0.6754, 0.3243, 0.9613], ["O", 0.8912, 0.7147, 0.7785], ["O", 0.6669, 0.836, 0.6652], ["Hf", 0.201, 0.1278, 0.7541], ["O", 0.3544, 0.8154, 0.8304], ["O", 0.5403, 0.8866, 0.915], ["O", 0.8069, 0.8116, 0.9038], ["Hf", 0.8074, 0.9916, 0.8678], ["O", 0.1709, 0.826, 0.6641], ["O", 0.4931, 0.514, 0.6667], ["Hf", 0.4567, 0.7755, 0.8674], ["O", 0.1482, 0.4818, 0.7129], ["O", 0.0011, 0.003, 0.9622], ["O", 0.5285, 0.4506, 0.8545], ["O", 0.2486, 0.6945, 0.7741], ["O", 0.9907, 0.5558, 0.7919], ["Hf", 0.6902, 0.1651, 0.7547], ["Mg", 0.3868, 0.0335, 0.6986], ["O", 0.0507, 0.5462, 0.8503], ["Mg", 0.109, 0.7269, 0.873], ["Hf", 0.8027, 0.4758, 0.6941], ["Hf", 0.6544, 0.6842, 0.6961], ["O", 0.8071, 0.65, 0.6663], ["O", 0.9536, 0.6642, 0.9053], ["Hf", 0.7054, 0.6376, 0.8732], ["O", 0.4831, 0.9838, 0.7787], ["O", 0.1777, 0.8544, 0.9602], ["O", 0.5194, 0.182, 0.7298], ["O", 0.4751, 0.6079, 0.8975], ["O", 0.9846, 0.9775, 0.6632], ["Mg", 0.4167, 0.3362, 0.8189], ["O", 0.9133, 0.2273, 0.7534], ["O", 0.3754, 0.2057, 0.7835], ["O", 0.663, 0.5117, 0.7195], ["O", 0.5057, 0.5311, 0.9624], ["Hf", 0.8287, 0.4929, 0.9322], ["O", 0.0644, 0.0635, 0.9067], ["O", 0.1855, 0.9211, 0.902], ["O", 0.2882, 0.8178, 0.7214], ["O", 0.3577, 0.2555, 0.8946], ["O", 0.0576, 0.0803, 0.7884], ["Hf", 0.6993, 0.7259, 0.7724], ["Hf", 0.7903, 0.4989, 0.8077], ["O", 0.4752, 0.66, 0.7192], ["Hf", 0.025, 0.1974, 0.9308], ["O", 0.1309, 0.3505, 0.9004], ["Hf", 0.3144, 0.4135, 0.8769], ["Hf", 0.1513, 0.1153, 0.6857], ["O", 0.7775, 0.3123, 0.9046], ["O", 0.3364, 0.1537, 0.6648], ["O", 0.6798, 0.8439, 0.9642], ["O", 0.6681, 0.3383, 0.6639], ["Hf", 0.1968, 0.08, 0.8688], ["O", 0.4138, 0.1443, 0.8439], ["Hf", 0.6723, 0.1168, 0.9293], ["Hf", 0.9567, 0.1926, 0.7993], ["O", 0.9841, 0.4965, 0.961], ["Hf", 0.0791, 0.7134, 0.7597], ["O", 0.4984, 0.998, 0.6658], ["Hf", 0.1869, 0.5783, 0.8159], ["Hf", 0.3406, 0.8987, 0.9257], ["O", 0.6481, 0.7728, 0.8554], ["Hf", 0.9808, 0.2872, 0.7097], ["Mg", 0.3266, 0.4803, 0.6965], ["O", 0.1261, 0.387, 0.7998], ["O", 0.6015, 0.5106, 0.7884], ["O", 0.5316, 0.7527, 0.7822], ["O", 0.8264, 0.0938, 0.9075], ["O", 0.6985, 0.3446, 0.7744], ["O", 0.7442, 0.1239, 0.796], ["O", 0.2335, 0.2586, 0.8439], ["O", 0.285, 0.7468, 0.8943], ["O", 0.6602, 0.4763, 0.9056], ["Hf", 0.3479, 0.9876, 0.8107], ["O", 0.1692, 0.9176, 0.7801], ["O", 0.4928, 0.1016, 0.9076], ["Mg", 0.6124, 0.9289, 0.809], ["O", 0.7977, 0.8891, 0.8023], ["O", 0.8057, 0.3128, 0.7154], ["O", 0.1684, 0.3121, 0.6673], ["O", 0.6172, 0.9803, 0.854], ["Mg", 0.6643, 0.0027, 0.6852], ["Hf", 0.9902, 0.8579, 0.9269], ["O", 0.8402, 0.1712, 0.9624], ["O", 0.7653, 0.8029, 0.731], ["O", 0.3109, 0.6434, 0.6647], ["O", 0.7284, 0.3688, 0.8448], ["O", 0.8467, 0.1647, 0.6679], ["O", 0.0638, 0.1576, 0.7217], ["O", 0.3404, 0.3211, 0.7314], ["O", 0.9085, 0.1862, 0.8456], ["O", 0.5022, 0.0088, 0.963], ["O", 0.9838, 0.5051, 0.6649], ["Hf", 0.1661, 0.6681, 0.6906], ["O", 0.1634, 0.3188, 0.9636], ["Mg", 0.8965, 0.3511, 0.8637], ["Hf", 0.5298, 0.3508, 0.7499], ["Hf", 0.4423, 0.8024, 0.7473], ["O", 0.9821, 0.9813, 0.8512], ["O", 0.8492, 0.6731, 0.9609], ["O", 0.3506, 0.6916, 0.9613], ["O", 0.2028, 0.0152, 0.7181], ["Hf", 0.5188, 0.6997, 0.9386], ["Hf", 0.9838, 0.88, 0.8121], ["O", 0.8449, 0.6767, 0.838], ["O", 0.1595, 0.9011, 0.8394], ["O", 0.9902, 0.6304, 0.7189]]}, "definitions": "The barrier for holes is the channel's valence edge less the insulator's, and that for electrons is the insulator's conduction edge less the channel's. By our own rule, the glass's valence edge passes over one filled level for every 20 anions, which in oxides usually puts it 0.2 to 0.7 eV under the highest, and with nitrogen can put it further. Its conduction edge passes over up to as many empty levels that are spread over fewer than ten atoms.", "run_times": ["r²SCAN and HSE06 on the channel's crystal (8 atoms): 8 s on 16 vCPUs (Intel Xeon).", "melt, quench and vibrations of the glass with PET-MAD, 6 runs (98 atoms): 1,162 to 2,651 s each on 4 vCPUs (AMD EPYC, Intel Xeon).", "r²SCAN relaxation of the glass in the DFT code, 6 runs (98 atoms): 187 to 298 s each on 16 vCPUs (AMD EPYC).", "levels of the glass in the DFT code, once with HSE06 and twice with dielectric-dependent PBE0, 6 runs (98 atoms): 358 to 426 s each on 16 vCPUs (AMD EPYC).", "melt and quench of the insulator on the channel with PET-MAD, 10 runs (278 atoms): 808 to 1,559 s each on 16 vCPUs (AMD EPYC, Intel Xeon).", "r²SCAN relaxation of the stack in the DFT code, 10 runs (374 atoms): 238 to 761 s each on 16 vCPUs (AMD EPYC, Intel Xeon)."]}